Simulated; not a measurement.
{"formula": "TbTaO4", "space_group": "C2/c", "property": "point defect", "of": {"defect": "Tb vacancy"}, "method": {"name": "r²SCAN supercell at one k-point, searched from several starting structures in PBEsol, corrected for its size, and set against HSE06's band edges", "program": "VASP 6.6.1, with our DFT code for the band edges and the permittivity, and pydefect 0.10.1 for the correction", "known_error": "This sort of defect wasn't checked systematically, but donors' levels deeper than 0.1 eV were 0.4 eV from measured ones on average, and anion vacancies' 0.6 eV, and localised holes were up to 0.8 eV too deep; formation energies were 0.5 eV off for Schottky and Frenkel pairs, nearly all in halides, and a like calculation of neutral oxygen vacancies was 0.8 eV off."}, "notes": ["Charges from +3 to −3 were calculated, in a supercell of 60 atoms whose images lie 9.9 Å apart. There, at one mean-value k-point, away from Γ, VASP relaxed 60 defect structures with PBEsol, and then, with r²SCAN, the best at each charge that the defect held. A relaxation stops, often at its first step in the second functional, once it is predicted to gain under 4 meV more in the first or 8 meV in the second, and that gain is counted. One that runs out of steps may have up to 50 meV left. The size correction (after Kumagai and Oba) uses a static permittivity of 13 to 30 by axis.", "The competing phases have Tb only as trivalent, so a real phase with another valence could raise the defect's least cost.", "At a charge of −1 or above, the vacancy's holes can bond the anions around it in many ways. So further starting structures brought those anions together, or moved one towards the empty site. The most promising new structures, if any, were also relaxed in r²SCAN, and count where it finds them clearly lower. A still lower one isn't ruled out. A real Tb ion may take a hole itself, and turn tetravalent, so a state or level that has holes on other atoms may not be real.", "The remaining notes are on the crystal's structure and ground state.", "Tb is calculated as trivalent, with its 4f electrons held in the core, so their moment and levels are left out. Its PAW file is pslibrary's, regenerated with an added f projector that was set by agreement with VASP.", "Tb's filled 4f level can really lie above the anions' bands, and narrow the gap greatly.", "The gap in r²SCAN is usually too narrow, unless a real 4f level lies inside it.", "The ground state's values with spin–orbit coupling are our DFT code's without it, plus the changes that VASP finds in r²SCAN, since our DFT code can't add it with our PAW files that hold 4f electrons in the core."], "caution": "Some of these results are doubtful; see the notes after them.", "values": {"host_band_gap_eV": 5.71, "stable_charges": null, "transition_levels": [{"charges": "0/-2", "above_valence_band_eV": null, "below_conduction_band_eV": null}, {"charges": "-2/-3", "above_valence_band_eV": 1.38, "below_conduction_band_eV": 4.32, "kind": "hole localised at the defect"}], "formation_energy_with_fermi_level_at_valence_band_top_eV": {"+2": 3.83, "0": null, "-1": 7.96, "-2": 9.11, "-3": 10.49}, "formation_energy_with_fermi_level_in_mid_gap_eV": 1.94, "growth_for_these_energies": {"favours_the_defect": "most", "chemical_potentials_from_elements_at_0_K_eV": {"Tb": -8.92}, "in_equilibrium_with": ["O₂ gas at 1000 K and 1 bar", "solid TbTa₃O₉ (structure by analogy)"]}, "opposite_growth": {"chemical_potentials_from_elements_at_0_K_eV": {"Tb": -2.78}, "in_equilibrium_with": ["elemental Ta", "solid Tb₃TaO₇ from the Materials Project"], "adds_to_formation_energy_eV": 6.14}, "unpaired_electrons_outside_4f_shells": {"-2": 1, "-3": 0}, "capture_of_a_carrier": {"charge_before": -2, "captures": "electron", "zero_phonon_line_eV": 4.32, "relaxation_energy_eV": 1.31, "mean_phonon_energy_meV": 46, "huang_rhys_factor": 28.7, "classical_barrier_to_nonradiative_capture_eV": 1.73, "emission_peak_if_radiative_eV": 3.01, "emission_width_at_300_K_eV": 0.68}}, "structure": {"cell": {"a": 7.01, "b": 10.995, "c": 5.07, "beta": 130.61}, "sites": [["Tb", "4e", 0, 0.1313, 0.25], ["Ta", "4e", 0, 0.6017, 0.25], ["O", "8f", 0.1564, 0.2905, 0.6602], ["O", "8f", 0.2421, 0.4686, 0.21]], "relaxed_in": "r²SCAN", "starting_structure": "a calculated one from the Materials Project"}, "ground_state": {"method": "r²SCAN", "program": "our DFT code", "energy_above_hull_meV_per_atom": 0, "magnetic_order_without_4f_moments": "none"}, "notes_on_the_results": {"notes": ["Aligned by the mean electrostatic potential, HSE06's valence-band top lies 0.71 eV below r²SCAN's, and its conduction-band bottom 0.35 eV above r²SCAN's, whose gap is 4.64 eV with the supercell's settings. These values leave out spin–orbit coupling, which narrows the ground state's gap by 0.04 eV. The 4f electrons of Tb are held in the core, so any band edge, level or trapping that they would bring is left out. Unless it is said below, a deep level stays put while those edges move, so its depth changes by that edge's shift.", "The level (0/−2) isn't settled: at a charge of 0, its hole might trap itself in so polar a crystal, and no distortion that would trap it was calculated. At the level (−2/−3) the hole is localised on a pair of O that were 2.77 Å apart. Its energy is taken from the orbital that it empties, in the distorted cell with that orbital filled, since r²SCAN would spread it out, and moves with the valence-band top from r²SCAN to HSE06.", "At a charge of −3, its 8 nearest O (at first 2.31 to 2.46 Å away) move about 0.15 Å outwards. At a charge of +2, with one unpaired electron and 90% of the atoms' spin on three O, one O atom nearby moves 2.4 Å, into the empty site, and then has 2 O at 1.36 to 1.39 Å. At a charge of −2 the defect has the localised hole. It is shared by two O, which close from 2.77 to 2.43 Å and hold 48% and 37% of its orbital.", "At a charge of −1 it or the atoms near it can rearrange, but the best such structure that was found misses being stable by 0.17 eV where it comes nearest: one O atom nearby moves 1.0 Å, and then has 1 O at 1.48 Å.", "At a charge of −2 the defect can capture an electron from the conduction-band bottom, which frees 4.32 eV. The atoms then move, by 3.7 amu^½ Å in mass-weighted distance, and give 1.31 eV to phonons, so the emission peaks at 3.01 eV. Of that relaxation, 0.41 eV is the correction for the cell's size, mostly for the ions' polarisation beyond it. The motion and its forces are only those within the cell. By the forces that set off that motion, the phonons' mean energy is 46 meV, and so the Huang–Rhys factor is 29. That makes the band 0.58 eV wide at half its height in the cold, and 0.68 eV at 300 K. The two states' parabolas cross 1.7 eV up, which is the classical barrier to capture without light. Any error in HSE06's gap passes into these energies. Stiff modes rule the phonons' mean energy, so the Huang–Rhys factor is a lower bound. The electron is taken from its band's edge, though by this method it first traps itself in this crystal, by 0.62 eV, which would lower the zero-phonon line by as much. In our tests in GaN, this method's emission peaks were 0.15 to 0.9 eV too low.", "These further numbers aren't settled. A state at a charge of 0 isn't counted, since this method can't put a further, loosely held hole on the same footing as the trapped first one. If it is counted, then by r²SCAN's own states, at +3, +2, +1, 0, −1 and −3, without the trapped one, (+2/0) lies 1.31 eV above the valence-band top, (0/−3) lies 1.34 eV above the valence-band top and the metastable (0/−1) lies 1.50 eV above the valence-band top.", "With the Fermi level at the valence-band top, Ta on Tb's site and a distant vacancy of Ta together cost 3.6 eV less, so there this vacancy may turn into such a pair. By this method a hole also traps itself in the perfect crystal, by 0.45 eV, so no more than the rest of its depth binds it to the defect. Whether a charge more positive than 0 is stable isn't known, since that turns on an energy that this method can't give.", "These numbers aren't settled, and are only for information. The charges that came out stable are +2, −2 and −3. With the Fermi level at the valence-band top, the formation energy came out at 4.10 eV at a charge of +3, 5.18 eV at +1 and 7.88 eV or less at 0. A bound isn't a run's energy, but that of the next charge with a weakly bound carrier added. Counted from the valence-band top, the runs put the level (+2/−2) at 1.32 eV.", "O₂ is taken as no richer than at 1000 K and 1 bar, and all else is at 0 K. With the Fermi level less than 2.21 eV below the conduction-band bottom its energy is below zero, so it would form until it had pushed the Fermi level back.", "The size correction reaches 1.7 eV, so the energy at a charge of −3 is less sure. Only the nearest neighbours are listed, so longer bonds may be left out. In such a compound of Ta, HSE06's gap may be too wide as well as too narrow, and the levels' depths err with it. The edges' error also passes into the formation energies of charged states, and of those with a shallow or localised carrier.", "Another form of this crystal is 4 meV per atom lower, so this one may be unstable to a distortion that this supercell can't hold."]}, "run_times": {"this_property": ["Our DFT code, r²SCAN single point (12 atoms, 75 k-points): 6 s on 4 vCPUs (AMD EPYC).", "Our DFT code, HSE06 single point with band energies (12 atoms, 45 k-points, bands at 5 k-points): 50 s on 16 vCPUs (AMD EPYC).", "Our DFT code, r²SCAN single point with band energies (12 atoms, 128 k-points, bands at 4 k-points): 6 s on 4 vCPUs (AMD EPYC).", "Our DFT code, r²SCAN DFPT Γ-point phonons, permittivity and Born charges with their ground state (12 atoms, 75 k-points, 144-point k-mesh for the field's response in a reduced basis, 672-point k-mesh for the sum of the electric susceptibility): 3.7 min on 16 vCPUs (AMD EPYC).", "pydefect, finite-size charge corrections, 76 runs: 2 to 3 s each on 4 vCPUs, summing to 2.8 min.", "Its runs, timed or not, include those on the perfect crystal, and any on an element, but not those behind its hull of competing phases."]}}